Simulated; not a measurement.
{"formula": "SrCu4S3", "space_group": "Cmcm", "property": "spin–orbit splittings at the band edges", "method": {"name": "r²SCAN with spin–orbit coupling", "program": "dft", "known_error": "In our tests on 11 semiconductors with no atom heavier than tellurium, r²SCAN's split-off energies were typically 5% under the measured ones (in Carrier and Wei, arXiv:cond-mat/0403409), while its gaps are usually too narrow, and its spin splittings have had only one test against measurement (Sakano et al., arXiv:1205.3005)."}, "notes": ["The bands, and so the gap, were made self-consistent with spin–orbit coupling, with no atom moved.", "The crystal has an inversion, which with time reversal keeps every level twofold, so no band's spins are split.", "Coordinates of k are in the reciprocal axes of the conventional cell.", "The remaining notes are on the crystal's structure and ground state.", "r²SCAN puts Cu's and Ag's filled d levels too high, so such a compound's gap is typically 0.6 to 1.1 eV too narrow, and can close."], "structure": {"cell": {"a": 3.881, "b": 14.119, "c": 9.963}, "sites": [["Sr", "4c", 0, 0.2443, 0.25], ["Cu", "8f", 0, 0.0018, 0.6263], ["Cu", "8f", 0, 0.4055, 0.5168], ["S", "4c", 0, 0.5666, 0.25], ["S", "8f", 0, 0.1549, 0.5595]], "relaxed_in": "r²SCAN", "starting_structure": "a guess, made by putting other elements into another crystal's structure, and relaxing or resizing it with learned potentials"}, "values": {"r²SCAN_gap_without_the_coupling_eV": 0.19, "r²SCAN_gap_with_the_coupling_eV": 0.19, "valence_top_at": "Γ", "conduction_bottom_at": "zone-boundary point k = (0, 1, 0)", "valence_spin_splitting_meV": 0, "valence_spin_splitting_coefficient_α_eV_Å": 0, "conduction_spin_splitting_meV": 0, "conduction_spin_splitting_coefficient_α_eV_Å": 0}, "ground_state": {"method": "r²SCAN", "program": "dft", "energy_above_hull_meV_per_atom": 32, "magnetic_order": "none"}, "notes_on_the_results": {"notes": ["Without the coupling, neither edge is a threefold level that lies clear of the other bands, so no split-off energy is given."]}, "run_times": {"this_property": ["r²SCAN+SOC single point with band energies (16 atoms, 81 k-points, with a search for the band edges over many further k-points): 21 s on 16 vCPUs (AMD EPYC)."]}}